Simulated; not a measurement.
{"formula": "Ba2PtGaO6", "space_group": "R-3m", "property": "orbital make-up of the electronic states", "method": {"name": "r²SCAN, with Löwdin's projections of the states", "program": "our DFT code", "known_error": "In our tests on 61 crystals, our DFT code and VASP agreed within 0.05 eV on a centre and 1 point on a share nine times in ten, but another choice of orbitals often changes a share by 10 to 60% of itself, and typically moves a centre by 0.1 eV, or by 0.3 for an early metal's d and 0.7 for a metal's p."}, "notes": ["Our DFT code projects the states on free atoms' orbitals, made orthogonal by Löwdin's method, and our own script averages over energy, so counts and shares are approximate.", "A shell's centre is the mean energy of the middle 80% of its filled states, over all its element's atoms, and its marks are the means around their 10% and 90% points. Its count includes its share of the bonds, so a formally empty shell has one too.", "What a shell has below the lowest energy that is counted, as in the 2s bands of N, O and F, is left out, so its count can be short.", "Energies are from the Fermi level, and states are counted down to −12 eV, or −17 for Ba 5p and Ga 4s. A shell may have gaps between its marks, so its centre is a mean and needn't be a level. Weight in a distant band can pull a mark far out, and the centre too.", "Densities of states are of both spins, and are converged to about 5%, except beside narrow peaks and in dips. Those at the Fermi level are averaged over about 0.1 eV, so beside a steep edge they take in its tail.", "The rest of the states lies in shells that aren't named, such as most elements' outer s, or in no orbital, as between the atoms. Most metals' empty p shells aren't projected on, so their neighbours' counts and shares take in part of that weight.", "The empty d shell of Ba is projected on for the shares, and not for the counts.", "The d shell of Ba is wide enough to take in part of the neighbours' states, so its weight at the Fermi level can be too high.", "These states are calculated without spin–orbit coupling, which would split Ba 5p and Pt 5d.", "The remaining notes are on the crystal's structure and ground state.", "Without a U, r²SCAN can turn an insulating oxide or halide with moments into a metal.", "The magnetic orders were compared without spin–orbit coupling, which is strong on Pt, and can change which is lowest.", "r²SCAN can give a metal moments that are too large, or that the real one lacks, and can choose the wrong order."], "caution": "The crystal's structure or ground state is in some doubt; see the notes after the results.", "values": {"filled_shells": {"Ba 5p": {"electrons_per_atom": 5.9, "centre_eV": -11.01, "lower_mark_eV": -11.3, "upper_mark_eV": -9.8}, "Pt 5d": {"electrons_per_atom": 7.4, "centre_eV": -4.44, "lower_mark_eV": -6.6, "upper_mark_eV": -0.4}, "Ga 4s": {"electrons_per_atom": 0.5, "centre_eV": -6.4, "lower_mark_eV": -7.8, "upper_mark_eV": -1.8}, "Ga 4p": {"electrons_per_atom": 0.7, "centre_eV": -4.42, "lower_mark_eV": -8.0, "upper_mark_eV": -1.5}, "O 2p": {"electrons_per_atom": 5.1, "centre_eV": -2.65, "lower_mark_eV": -6.0, "upper_mark_eV": -0.8}}, "states_at_the_fermi_level_per_eV_per_atom": 0.4, "mean_states_per_eV_per_atom_in_ranges_from_the_fermi_level": {"−1.5 to 0 eV": 0.73, "−0.3 to 0 eV": 0.48, "0 to 0.3 eV": 0.33, "0 to 1.5 eV": 0.066}, "shares_at_the_fermi_level_percent": {"O 2p": 60, "Pt 5d": 34, "Ba 5d": 3, "Ga 4p": 1, "the rest": 3}, "states_at_the_fermi_level_per_eV_per_atom_of_its_element": {"Ba 5d": 0.058, "Pt 5d": 1.35, "Ga 4s": 0.002, "Ga 4p": 0.03, "O 2p": 0.4}}, "structure": {"cell": {"a": 5.738, "c": 28.661}, "sites": [["Ba", "6c", 0, 0, 0.1273], ["Ba", "6c", 0, 0, 0.2864], ["Pt", "3a", 0, 0, 0], ["Pt", "3b", 0, 0, 0.5], ["Ga", "6c", 0, 0, 0.4069], ["O", "18h", 0.1519, 0.8481, 0.4552], ["O", "18h", 0.1639, 0.8361, 0.04]], "relaxed_in": "r²SCAN", "starting_structure": "a calculated one from the Alexandria database"}, "ground_state": {"method": "r²SCAN", "program": "our DFT code", "energy_above_hull_meV_per_atom": 40, "magnetic_order": "ferromagnetic"}, "notes_on_the_results": {"notes": ["Within 1.5 eV of the Fermi level the density of states, per eV and atom and averaged over about 0.1 eV, is highest (1.17) at −1.25 eV. It stays above half of that from −2.73 to −0.73 eV, which reaches beyond those 1.5 eV. Within 1.5 eV of the Fermi level it is lowest (0.000) at +1.05 eV.", "The remaining notes are on the crystal's structure and ground state.", "The Pt ions lie on a symmetry axis and, by a rough count from the net moment, may have their d level partly filled. Uniform strains that split it led to no clearly lower state, but no run started from a Jahn–Teller distortion that alternates from ion to ion. So r²SCAN could have missed a gap that needs such a distortion, or an order of the orbitals or charges."]}, "run_times": {"this_property": ["Our DFT code, r²SCAN single point with density of states, 2 runs (20 atoms, 7×7×7 k-mesh, 14×14×14 k-mesh for the density of states, spin-polarised): 94 s to 2.0 min each on 16 vCPUs (AMD EPYC).", "Of these, the runs added for the analysis of the shells (methods run: r²SCAN) used 32 vCPU-minutes.", "Of these, the runs added for the analysis of the Fermi level (methods run: r²SCAN) used 25 vCPU-minutes.", "A calculation may also rest on runs that weren't added for it."]}}